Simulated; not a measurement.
{"formula": "Cs2K5O2Br3", "space_group": "I4/mmm", "property": "Bader charges", "method": {"name": "r²SCAN+rVV10, with Bader's analysis of the density", "program": "our DFT code", "known_error": "In our tests on over 100 crystals, our DFT code's and VASP's mean charges of an element differed by 0.01 e in the median, and by about 0.3 e at most, in perchlorates, where our DFT code's match a calculation with all the electrons."}, "notes": ["A Bader charge is not an oxidation state: in a salt it's usually smaller, and in an alloy it also counts how the atoms share the space.", "Our own script averages the atoms' charges, and gives any maximum of the density on a bond between two like atoms of a non-metal or metalloid to those atoms.", "The remaining notes are on the crystal's structure and ground state.", "The gap in r²SCAN+rVV10 is typically 20 to 30% too narrow, by our tests."], "structure": {"cell": {"a": 5.203, "c": 27.815}, "sites": [["Cs", "4e", 0, 0, 0.191], ["K", "2a", 0, 0, 0], ["K", "8g", 0, 0.5, 0.0909], ["O", "4e", 0, 0, 0.0933], ["Br", "2b", 0, 0, 0.5], ["Br", "4e", 0, 0, 0.3284]], "relaxed_in": "r²SCAN+rVV10", "starting_structure": "a calculated one from the Alexandria database"}, "values": {"mean_charges_e": {"Cs": 0.78, "K": 0.8, "O": -1.5, "Br": -0.84}, "mean_basin_volumes_Å3": {"Cs": 40.5, "K": 21.6, "O": 20.1, "Br": 46.5}}, "ground_state": {"method": "r²SCAN+rVV10", "program": "our DFT code", "energy_above_hull_meV_per_atom": 0, "magnetic_order": "none"}, "notes_on_the_results": {"notes": ["The basins leave out 2% of the cell, where the density is under 0.001 electrons per bohr³."]}, "run_times": {"this_property": ["Our DFT code, r²SCAN+rVV10 single point with Bader charges (12 atoms, 100 k-points): 21 s on 4 vCPUs (Intel Xeon)."]}}